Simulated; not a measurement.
{"formula": "Y5Ir2", "space_group": "C2/c", "property": "surface energy and work function", "of": {"face": "(1 1 0)", "termination": "Y, with Ir at 0.89 Å beneath it as cut"}, "method": {"name": "r²SCAN on a slab", "program": "dft", "known_error": "In our r²SCAN tests, work functions were 0.2 eV too low on average and up to 0.7 (37 faces of 16 crystals), and five elements' mean surface energies within 21% of measurement; compounds' are untested."}, "notes": ["The surface stress is rough: in our test on one face of a metal, it went from 0.8 to 1.9 N/m with the mesh and the thickness.", "The cut breaks 14.7 Y–Y (3.55 to 3.61 Å) and 9.8 Y–Ir (2.85 to 3.07 Å) bonds per nm², for the two new faces together.", "The slab is bare and stoichiometric. A learned potential (PET-OMat) chose its cut and starting positions, from which r²SCAN relaxed it. A reconstruction may have been missed, and no other thickness was tried.", "The values leave out spin–orbit coupling."], "values": {"surface_energy_J_per_m2": 1.23, "work_function_eV": 2.97, "tensile_surface_stress_averaged_over_directions_N_per_m": 0.5, "outer_atoms_move_out_from_slab_middle_A": {"Y": -0.32}}, "structure": {"cell": {"a": 15.762, "b": 6.543, "c": 7.217, "beta": 96.72}, "sites": [["Y", "4e", 0, 0.0694, 0.25], ["Y", "8f", 0.092, 0.3832, 0.9158], ["Y", "8f", 0.2192, 0.0652, 0.3204], ["Ir", "8f", 0.1094, 0.2179, 0.5738]], "relaxed_in": "r²SCAN", "starting_structure": "a calculated one from the Materials Project", "slab": {"atoms": 28, "thickness_A": 12.1, "surface_cell": {"a": 7.22, "b": 8.53, "gamma": 96.2}}}, "ground_state": {"method": "r²SCAN", "program": "dft", "energy_above_hull_meV_per_atom": 0, "magnetic_order": "none"}, "run_times": {"this_property": ["The learned potential PET-OMat, first guess at the structure, which DFT may not use (14 atoms): 10 s on 4 vCPUs (Intel Xeon).", "The learned potential PET-OMat, screening and relaxations of candidate slabs, 3 runs (at most 112 atoms): from 51 s (1 face) to 4.6 min (15 faces) on 16 vCPUs (AMD EPYC), summing to 6.5 min.", "r²SCAN relaxation in a fixed cell, 4 runs (cell with vacuum): from 52 s (28 atoms, 30 k-points, 5 steps) to 6.3 min (56 atoms, 18 k-points, 13 steps) on 16 vCPUs (AMD EPYC), summing to 9.4 min.", "r²SCAN single point, 8 runs: from 36 s (14 atoms, 648 k-points) to 2.5 min (56 atoms, 36 k-points, cell with vacuum) on 16 vCPUs (AMD EPYC), summing to 9.9 min.", "Together these used 6.9 vCPU-hours.", "These runs were for 4 cuts of its faces together."]}}